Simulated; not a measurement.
{"material": "amorphous Zr₀.₆Nb₀.₄O₂.₂ on 4H-SiC", "family": "amorphous insulators on GaN and silicon carbide", "design": {"channel": "4H-SiC", "host": "Zr", "guest": "Nb", "share": 0.4, "nitrogen": 0}, "what": "one periodic stack of amorphous Zr₀.₆Nb₀.₄O₂.₂ and 4H-SiC(0001), with two interfaces", "formula": "Nb12Zr18C120H24O78Si120", "method": "Quenched from the melt with the learned potential PET-MAD, and partly relaxed in r²SCAN with the channel's inner planes held. The barriers use this stack's line-up, HSE06 edges for the channel, and dielectric-dependent PBE0 edges for the vibrating glass. The channel is two mirrored halves, whose backs are capped with hydrogen and face each other across a gap.", "check_against_measurements": {"summary": "Barriers for holes were compared with 18 photoemission values from three groups, mostly of simple oxides on GaN. A change of insulator within one group's values was 0.63 eV off, against 1.03 eV for predicting no change, but among the metal oxides alone it was hardly better than predicting no change. Barriers for electrons failed the same check (1.6 eV off, no better than no change), and oxynitrides, the interface's own dipole and the other properties are unchecked.", "properties": {"barrier for holes": {"bar": "missed, with an error in a change of 0.63 eV, where 0.5 was allowed and predicting no change gives 1.03", "least_change_taken_as_resolved": "0.65 eV"}}, "failed": {"barrier for electrons": "an error in a change of 1.63 eV, against a bar of 0.50 and 1.60 for predicting no change"}}, "known_limit": "Against 12 measured cases on GaN and SiC, ten of this method's conduction edges were within about 0.8 eV, as often high as low. MgO's was about 3 eV too low, and that of an oxide of Al and Ti 1.5 eV too high. So a change in the barrier for electrons between insulators was no better than predicting none.", "caveats": ["By our own rule, a cell is partly crystallised if its cations' strongest Bragg peak is over half a perfect crystal's. Glassy ones have 0.15 to 0.4 of it, and some lie between.", "The hybrid's gaps of these glasses can miss those of real films by about 2 eV either way. Silica's is 9.9 eV against a measured 8.9 (Afanas'ev and Stesmans, 2000), and MgO's barriers on GaN are 2.3 eV for holes and 0.1 for electrons, against a measured 1.2 and 2.8 (Supardan and colleagues, 2019)."], "quench_ps": 13.8, "partly_crystallised": false, "strongest_bragg_peak_of_the_cations": 0.265, "barriers_ev": {"electrons": 0.064, "holes": 2.056}, "r2scan_gap_at_one_k_point_ev": 2.257, "largest_force_left_ev_angstrom": 0.087, "structure_from_learned_potential": {"lattice_angstrom": [[9.228, 5.328, 0.0], [-9.228, 5.328, 0.0], [0.0, 0.0, 46.514]], "sites_fractional": [["Si", 0.9989, 0.4997, 0.5879], ["Si", 0.1646, 0.8328, 0.5891], ["Si", 0.0006, 0.0022, 0.5897], ["Si", 0.1669, 0.3344, 0.5884], ["Si", 0.3316, 0.6685, 0.5881], ["Si", 0.3271, 0.1617, 0.591], ["Si", 0.5001, 0.5034, 0.5899], ["Si", 0.663, 0.8338, 0.5894], ["Si", 0.4991, 0.0014, 0.5884], ["Si", 0.6698, 0.3369, 0.5896], ["Si", 0.8321, 0.6683, 0.5888], ["Si", 0.8348, 0.1683, 0.5886], ["C", 0.1646, 0.667, 0.5755], ["C", 0.3316, 0.9995, 0.5758], ["C", 0.1659, 0.1671, 0.5755], ["C", 0.3337, 0.5011, 0.5757], ["C", 0.4987, 0.8347, 0.575], ["C", 0.4982, 0.3327, 0.578], ["C", 0.665, 0.6683, 0.5756], ["C", 0.8326, 0.0001, 0.5764], ["C", 0.6681, 0.1695, 0.5758], ["C", 0.8333, 0.5019, 0.575], ["C", 0.9994, 0.8355, 0.576], ["C", 1.0, 0.3335, 0.575], ["Si", 0.1662, 0.667, 0.5349], ["Si", 0.3328, 0.9999, 0.5352], ["Si", 0.1666, 0.1665, 0.5352], ["Si", 0.3337, 0.5001, 0.5351], ["Si", 0.4999, 0.8335, 0.5348], ["Si", 0.4994, 0.333, 0.536], ["Si", 0.6661, 0.6669, 0.5352], ["Si", 0.8333, 0.9999, 0.5353], ["Si", 0.6671, 0.1674, 0.5351], ["Si", 0.8331, 0.5002, 0.5348], ["Si", 0.9999, 0.834, 0.5352], ["Si", 0.9998, 0.333, 0.5347], ["C", 0.1667, 0.5, 0.5216], ["C", 0.3333, 0.8333, 0.5216], ["C", 0.1667, 1.0, 0.5216], ["C", 0.3333, 0.3333, 0.5216], ["C", 0.5, 0.6667, 0.5216], ["C", 0.5, 0.1667, 0.5216], ["C", 0.6667, 0.5, 0.5216], ["C", 0.8333, 0.8333, 0.5216], ["C", 0.6667, 1.0, 0.5216], ["C", 0.8333, 0.3333, 0.5216], ["C", 0.0, 0.6667, 0.5216], ["C", 0.0, 0.1667, 0.5216], ["Si", 0.1667, 0.5, 0.4809], ["Si", 0.3333, 0.8333, 0.4809], ["Si", 0.1667, 1.0, 0.4809], ["Si", 0.3333, 0.3333, 0.4809], ["Si", 0.5, 0.6667, 0.4809], ["Si", 0.5, 0.1667, 0.4809], ["Si", 0.6667, 0.5, 0.4809], ["Si", 0.8333, 0.8333, 0.4809], ["Si", 0.6667, 1.0, 0.4809], ["Si", 0.8333, 0.3333, 0.4809], ["Si", 0.0, 0.6667, 0.4809], ["Si", 0.0, 0.1667, 0.4809], ["C", 0.1667, 0.6667, 0.4673], ["C", 0.3333, 0.0, 0.4673], ["C", 0.1667, 0.1667, 0.4673], ["C", 0.3333, 0.5, 0.4673], ["C", 0.5, 0.8333, 0.4673], ["C", 0.5, 0.3333, 0.4673], ["C", 0.6667, 0.6667, 0.4673], ["C", 0.8333, 0.0, 0.4673], ["C", 0.6667, 0.1667, 0.4673], ["C", 0.8333, 0.5, 0.4673], ["C", 0.0, 0.8333, 0.4673], ["C", 0.0, 0.3333, 0.4673], ["Si", 0.1667, 0.6667, 0.4268], ["Si", 0.3333, 0.0, 0.4268], ["Si", 0.1667, 0.1667, 0.4268], ["Si", 0.3333, 0.5, 0.4268], ["Si", 0.5, 0.8333, 0.4268], ["Si", 0.5, 0.3333, 0.4268], ["Si", 0.6667, 0.6667, 0.4268], ["Si", 0.8333, 0.0, 0.4268], ["Si", 0.6667, 0.1667, 0.4268], ["Si", 0.8333, 0.5, 0.4268], ["Si", 0.0, 0.8333, 0.4268], ["Si", 0.0, 0.3333, 0.4268], ["C", 1.0, 0.5, 0.4134], ["C", 0.1667, 0.8333, 0.4134], ["C", 0.0, 0.0, 0.4134], ["C", 0.1667, 0.3333, 0.4134], ["C", 0.3333, 0.6667, 0.4134], ["C", 0.3333, 0.1667, 0.4134], ["C", 0.5, 0.5, 0.4134], ["C", 0.6667, 0.8333, 0.4134], ["C", 0.5, 1.0, 0.4134], ["C", 0.6667, 0.3333, 0.4134], ["C", 0.8333, 0.6667, 0.4134], ["C", 0.8333, 0.1667, 0.4134], ["Si", 1.0, 0.5, 0.3726], ["Si", 0.1667, 0.8333, 0.3726], ["Si", 0.0, 0.0, 0.3726], ["Si", 0.1667, 0.3333, 0.3726], ["Si", 0.3333, 0.6667, 0.3726], ["Si", 0.3333, 0.1667, 0.3726], ["Si", 0.5, 0.5, 0.3726], ["Si", 0.6667, 0.8333, 0.3726], ["Si", 0.5, 1.0, 0.3726], ["Si", 0.6667, 0.3333, 0.3726], ["Si", 0.8333, 0.6667, 0.3726], ["Si", 0.8333, 0.1667, 0.3726], ["C", 0.1667, 0.6667, 0.3591], ["C", 0.3333, 0.0, 0.3591], ["C", 0.1667, 0.1667, 0.3591], ["C", 0.3333, 0.5, 0.3591], ["C", 0.5, 0.8333, 0.3591], ["C", 0.5, 0.3333, 0.3591], ["C", 0.6667, 0.6667, 0.3591], ["C", 0.8333, 0.0, 0.3591], ["C", 0.6667, 0.1667, 0.3591], ["C", 0.8333, 0.5, 0.3591], ["C", 0.0, 0.8333, 0.3591], ["C", 0.0, 0.3333, 0.3591], ["H", 0.1667, 0.6667, 0.3361], ["H", 0.3333, 0.0, 0.3361], ["H", 0.1667, 0.1667, 0.3361], ["H", 0.3333, 0.5, 0.3361], ["H", 0.5, 0.8333, 0.3361], ["H", 0.5, 0.3333, 0.3361], ["H", 0.6667, 0.6667, 0.3361], ["H", 0.8333, 0.0, 0.3361], ["H", 0.6667, 0.1667, 0.3361], ["H", 0.8333, 0.5, 0.3361], ["H", 0.0, 0.8333, 0.3361], ["H", 0.0, 0.3333, 0.3361], ["Si", 0.998, 0.5019, 0.0012], ["Si", 0.1684, 0.8419, 0.9984], ["Si", 0.0011, 0.0058, 0.9997], ["Si", 0.1673, 0.3404, 0.0002], ["Si", 0.3344, 0.6693, 0.0012], ["Si", 0.3376, 0.1706, 0.0012], ["Si", 0.4957, 0.4997, 0.9986], ["Si", 0.6675, 0.8392, 0.999], ["Si", 0.4983, 0.0001, 0.0004], ["Si", 0.6683, 0.3384, 0.0], ["Si", 0.837, 0.6714, 0.0004], ["Si", 0.8356, 0.1694, 0.9995], ["C", 0.1665, 0.6715, 0.0126], ["C", 0.3343, 0.0021, 0.0142], ["C", 0.1682, 0.1718, 0.0132], ["C", 0.3341, 0.5028, 0.0141], ["C", 0.5016, 0.8357, 0.0142], ["C", 0.503, 0.3386, 0.0135], ["C", 0.6659, 0.6691, 0.0115], ["C", 0.8337, 0.0026, 0.0133], ["C", 0.6673, 0.1696, 0.0123], ["C", 0.8329, 0.5035, 0.0144], ["C", 0.0012, 0.8387, 0.0133], ["C", 0.9995, 0.3356, 0.0141], ["Si", 0.1667, 0.668, 0.0537], ["Si", 0.3332, 0.9998, 0.0542], ["Si", 0.1666, 0.1674, 0.0539], ["Si", 0.3336, 0.5002, 0.0543], ["Si", 0.5006, 0.8337, 0.0543], ["Si", 0.5008, 0.3346, 0.0541], ["Si", 0.6662, 0.667, 0.0533], ["Si", 0.8333, 0.0003, 0.0539], ["Si", 0.6668, 0.1672, 0.0536], ["Si", 0.833, 0.5005, 0.0545], ["Si", 0.0005, 0.8344, 0.0539], ["Si", 0.9999, 0.3334, 0.0543], ["C", 0.1667, 0.5, 0.0675], ["C", 0.3333, 0.8333, 0.0675], ["C", 0.1667, 1.0, 0.0675], ["C", 0.3333, 0.3333, 0.0675], ["C", 0.5, 0.6667, 0.0675], ["C", 0.5, 0.1667, 0.0675], ["C", 0.6667, 0.5, 0.0675], ["C", 0.8333, 0.8333, 0.0675], ["C", 0.6667, 1.0, 0.0675], ["C", 0.8333, 0.3333, 0.0675], ["C", 0.0, 0.6667, 0.0675], ["C", 0.0, 0.1667, 0.0675], ["Si", 0.1667, 0.5, 0.1083], ["Si", 0.3333, 0.8333, 0.1083], ["Si", 0.1667, 1.0, 0.1083], ["Si", 0.3333, 0.3333, 0.1083], ["Si", 0.5, 0.6667, 0.1083], ["Si", 0.5, 0.1667, 0.1083], ["Si", 0.6667, 0.5, 0.1083], ["Si", 0.8333, 0.8333, 0.1083], ["Si", 0.6667, 1.0, 0.1083], ["Si", 0.8333, 0.3333, 0.1083], ["Si", 0.0, 0.6667, 0.1083], ["Si", 0.0, 0.1667, 0.1083], ["C", 0.1667, 0.6667, 0.1218], ["C", 0.3333, 0.0, 0.1218], ["C", 0.1667, 0.1667, 0.1218], ["C", 0.3333, 0.5, 0.1218], ["C", 0.5, 0.8333, 0.1218], ["C", 0.5, 0.3333, 0.1218], ["C", 0.6667, 0.6667, 0.1218], ["C", 0.8333, 0.0, 0.1218], ["C", 0.6667, 0.1667, 0.1218], ["C", 0.8333, 0.5, 0.1218], ["C", 0.0, 0.8333, 0.1218], ["C", 0.0, 0.3333, 0.1218], ["Si", 0.1667, 0.6667, 0.1624], ["Si", 0.3333, 0.0, 0.1624], ["Si", 0.1667, 0.1667, 0.1624], ["Si", 0.3333, 0.5, 0.1624], ["Si", 0.5, 0.8333, 0.1624], ["Si", 0.5, 0.3333, 0.1624], ["Si", 0.6667, 0.6667, 0.1624], ["Si", 0.8333, 0.0, 0.1624], ["Si", 0.6667, 0.1667, 0.1624], ["Si", 0.8333, 0.5, 0.1624], ["Si", 0.0, 0.8333, 0.1624], ["Si", 0.0, 0.3333, 0.1624], ["C", 1.0, 0.5, 0.1758], ["C", 0.1667, 0.8333, 0.1758], ["C", 0.0, 0.0, 0.1758], ["C", 0.1667, 0.3333, 0.1758], ["C", 0.3333, 0.6667, 0.1758], ["C", 0.3333, 0.1667, 0.1758], ["C", 0.5, 0.5, 0.1758], ["C", 0.6667, 0.8333, 0.1758], ["C", 0.5, 1.0, 0.1758], ["C", 0.6667, 0.3333, 0.1758], ["C", 0.8333, 0.6667, 0.1758], ["C", 0.8333, 0.1667, 0.1758], ["Si", 1.0, 0.5, 0.2165], ["Si", 0.1667, 0.8333, 0.2165], ["Si", 0.0, 0.0, 0.2165], ["Si", 0.1667, 0.3333, 0.2165], ["Si", 0.3333, 0.6667, 0.2165], ["Si", 0.3333, 0.1667, 0.2165], ["Si", 0.5, 0.5, 0.2165], ["Si", 0.6667, 0.8333, 0.2165], ["Si", 0.5, 1.0, 0.2165], ["Si", 0.6667, 0.3333, 0.2165], ["Si", 0.8333, 0.6667, 0.2165], ["Si", 0.8333, 0.1667, 0.2165], ["C", 0.1667, 0.6667, 0.2301], ["C", 0.3333, 0.0, 0.2301], ["C", 0.1667, 0.1667, 0.2301], ["C", 0.3333, 0.5, 0.2301], ["C", 0.5, 0.8333, 0.2301], ["C", 0.5, 0.3333, 0.2301], ["C", 0.6667, 0.6667, 0.2301], ["C", 0.8333, 0.0, 0.2301], ["C", 0.6667, 0.1667, 0.2301], ["C", 0.8333, 0.5, 0.2301], ["C", 0.0, 0.8333, 0.2301], ["C", 0.0, 0.3333, 0.2301], ["H", 0.1667, 0.6667, 0.2531], ["H", 0.3333, 0.0, 0.2531], ["H", 0.1667, 0.1667, 0.2531], ["H", 0.3333, 0.5, 0.2531], ["H", 0.5, 0.8333, 0.2531], ["H", 0.5, 0.3333, 0.2531], ["H", 0.6667, 0.6667, 0.2531], ["H", 0.8333, 0.0, 0.2531], ["H", 0.6667, 0.1667, 0.2531], ["H", 0.8333, 0.5, 0.2531], ["H", 0.0, 0.8333, 0.2531], ["H", 0.0, 0.3333, 0.2531], ["O", 0.4816, 0.6653, 0.7316], ["O", 0.3469, 0.6741, 0.9661], ["O", 0.9794, 0.3245, 0.6741], ["Zr", 0.0065, 0.0018, 0.7126], ["O", 0.6081, 0.8213, 0.792], ["O", 0.8219, 0.6627, 0.6233], ["O", 0.4918, 0.9949, 0.8452], ["O", 0.1701, 0.8676, 0.9639], ["O", 0.0143, 0.8752, 0.6792], ["O", 0.4472, 0.4545, 0.8954], ["O", 0.1201, 0.3349, 0.8203], ["Zr", 0.2982, 0.4857, 0.724], ["O", 0.3187, 0.0097, 0.6768], ["O", 0.6729, 0.0039, 0.7282], ["Zr", 0.306, 0.2002, 0.7627], ["O", 0.1936, 0.4926, 0.9144], ["Nb", 0.1502, 0.4633, 0.7827], ["Nb", 0.6264, 0.6387, 0.8889], ["O", 0.3004, 0.1339, 0.6254], ["O", 0.1681, 0.1512, 0.6776], ["O", 0.633, 0.6668, 0.6771], ["O", 0.2816, 0.6343, 0.7996], ["Nb", 0.9088, 0.3335, 0.8329], ["O", 0.1721, 0.0419, 0.7381], ["Zr", 0.684, 0.5397, 0.6542], ["Zr", 0.6475, 0.0001, 0.6505], ["O", 0.8183, 0.8699, 0.7345], ["O", 0.7132, 0.5453, 0.9135], ["O", 0.7604, 0.8155, 0.9029], ["Zr", 0.0011, 0.3396, 0.9373], ["O", 0.9785, 0.4902, 0.9664], ["O", 0.2119, 0.1352, 0.8041], ["Zr", 0.7487, 0.9799, 0.7693], ["O", 0.3339, 0.8018, 0.9112], ["O", 0.3451, 0.1696, 0.967], ["Zr", 0.831, 0.1941, 0.709], ["O", 0.7502, 0.3519, 0.8384], ["O", 0.9579, 0.4138, 0.7948], ["Zr", 0.4871, 0.8753, 0.8768], ["O", 0.4353, 0.1303, 0.785], ["Nb", 0.4751, 0.8273, 0.9398], ["O", 0.7825, 0.317, 0.7342], ["Zr", 0.3731, 0.0724, 0.8263], ["O", 0.0305, 0.4595, 0.8625], ["O", 0.0159, 0.9576, 0.912], ["O", 0.0542, 0.7233, 0.8877], ["Nb", 0.0462, 0.132, 0.8216], ["O", 0.7025, 0.5985, 0.8559], ["O", 0.1567, 0.8339, 0.6245], ["O", 0.5084, 0.5204, 0.6257], ["O", 0.1663, 0.3636, 0.9654], ["O", 0.8396, 0.1693, 0.6249], ["Nb", 0.8142, 0.5088, 0.9402], ["O", 0.8491, 0.666, 0.965], ["O", 0.863, 0.1448, 0.8364], ["Zr", 0.4702, 0.6815, 0.8193], ["O", 0.6498, 0.8389, 0.6246], ["O", 0.8406, 0.5056, 0.673], ["O", 0.0353, 0.0337, 0.8554], ["O", 0.9884, 0.4841, 0.6231], ["Zr", 0.196, 0.0394, 0.9389], ["Nb", 0.1473, 0.6096, 0.8874], ["Zr", 0.6407, 0.8097, 0.7085], ["O", 0.7018, 0.1335, 0.7815], ["O", 0.0088, 0.014, 0.6255], ["O", 0.0032, 0.0135, 0.9642], ["O", 0.4901, 0.5182, 0.8126], ["O", 0.343, 0.3252, 0.7233], ["O", 0.4864, 0.2052, 0.7346], ["O", 0.9267, 0.4615, 0.9151], ["Nb", 0.3476, 0.4459, 0.9299], ["O", 0.6644, 0.4069, 0.7847], ["Nb", 0.8518, 0.3703, 0.6518], ["O", 0.299, 0.5094, 0.6816], ["Nb", 0.6403, 0.2517, 0.7631], ["O", 0.835, 0.0238, 0.6788], ["O", 0.4722, 0.4837, 0.9634], ["Zr", 0.0327, 0.1856, 0.6522], ["O", 0.3297, 0.6662, 0.6229], ["O", 0.4898, 0.9781, 0.9654], ["O", 0.4913, 0.6736, 0.9192], ["O", 0.2513, 0.3683, 0.7686], ["Nb", 0.1044, 0.9199, 0.8779], ["Zr", 0.3932, 0.2093, 0.696], ["O", 0.9313, 0.1727, 0.9118], ["O", 0.5107, 0.0085, 0.6233], ["Zr", 0.439, 0.637, 0.6533], ["O", 0.693, 0.3546, 0.6251], ["O", 0.1591, 0.3285, 0.6235], ["O", 0.2441, 0.2518, 0.9248], ["O", 0.5633, 0.7522, 0.8593], ["O", 0.2953, 0.6904, 0.8608], ["O", 0.6228, 0.9614, 0.9124], ["O", 0.934, 0.0389, 0.7893], ["O", 0.5289, 0.3566, 0.6723], ["O", 0.8504, 0.1713, 0.9643], ["O", 0.1887, 0.9137, 0.8421], ["Zr", 0.8438, 0.9848, 0.9306], ["Zr", 0.6147, 0.4354, 0.8275], ["O", 0.4532, 0.2619, 0.8435], ["O", 0.2724, 0.0194, 0.8984], ["O", 0.7003, 0.1893, 0.6727], ["O", 0.5152, 0.8326, 0.676], ["O", 0.6807, 0.3565, 0.9641], ["Nb", 0.1674, 0.9687, 0.6525], ["O", 0.9925, 0.1778, 0.726], ["O", 0.669, 0.8564, 0.9635], ["O", 0.1463, 0.5159, 0.7445]]}, "structure_after_r2scan": {"lattice_angstrom": [[9.228, 5.328, 0.0], [-9.228, 5.328, 0.0], [0.0, 0.0, 46.514]], "sites_fractional": [["Si", 0.9979, 0.4969, 0.5882], ["Si", 0.1639, 0.83, 0.5885], ["Si", 0.9998, 0.9997, 0.5894], ["Si", 0.166, 0.332, 0.5885], ["Si", 0.331, 0.6661, 0.5882], ["Si", 0.326, 0.1591, 0.591], ["Si", 0.4993, 0.5007, 0.5896], ["Si", 0.6623, 0.8309, 0.5892], ["Si", 0.4987, 0.9989, 0.5885], ["Si", 0.6687, 0.3343, 0.5896], ["Si", 0.8314, 0.6659, 0.5888], ["Si", 0.8338, 0.1658, 0.5886], ["C", 0.1637, 0.6642, 0.5756], ["C", 0.3315, 0.9976, 0.5758], ["C", 0.1654, 0.1654, 0.5755], ["C", 0.3329, 0.499, 0.5758], ["C", 0.4979, 0.8324, 0.575], ["C", 0.4974, 0.3303, 0.5781], ["C", 0.6647, 0.666, 0.5755], ["C", 0.8318, 0.998, 0.5763], ["C", 0.6673, 0.1674, 0.576], ["C", 0.8327, 0.4998, 0.5752], ["C", 0.9986, 0.8331, 0.5758], ["C", 0.9992, 0.3315, 0.5752], ["Si", 0.166, 0.6663, 0.5349], ["Si", 0.3329, 0.9996, 0.5352], ["Si", 0.1665, 0.1662, 0.5352], ["Si", 0.3336, 0.4997, 0.5351], ["Si", 0.4996, 0.833, 0.5349], ["Si", 0.4992, 0.3324, 0.536], ["Si", 0.666, 0.6666, 0.5351], ["Si", 0.8332, 0.9995, 0.5353], ["Si", 0.667, 0.1671, 0.5352], ["Si", 0.8331, 0.4998, 0.5349], ["Si", 0.9997, 0.8335, 0.5351], ["Si", 0.9996, 0.3327, 0.5348], ["C", 0.1667, 0.5, 0.5216], ["C", 0.3333, 0.8333, 0.5216], ["C", 0.1667, 1.0, 0.5216], ["C", 0.3333, 0.3333, 0.5216], ["C", 0.5, 0.6667, 0.5216], ["C", 0.5, 0.1667, 0.5216], ["C", 0.6667, 0.5, 0.5216], ["C", 0.8333, 0.8333, 0.5216], ["C", 0.6667, 1.0, 0.5216], ["C", 0.8333, 0.3333, 0.5216], ["C", 0.0, 0.6667, 0.5216], ["C", 0.0, 0.1667, 0.5216], ["Si", 0.1667, 0.5, 0.4809], ["Si", 0.3333, 0.8333, 0.4809], ["Si", 0.1667, 1.0, 0.4809], ["Si", 0.3333, 0.3333, 0.4809], ["Si", 0.5, 0.6667, 0.4809], ["Si", 0.5, 0.1667, 0.4809], ["Si", 0.6667, 0.5, 0.4809], ["Si", 0.8333, 0.8333, 0.4809], ["Si", 0.6667, 1.0, 0.4809], ["Si", 0.8333, 0.3333, 0.4809], ["Si", 0.0, 0.6667, 0.4809], ["Si", 0.0, 0.1667, 0.4809], ["C", 0.1667, 0.6667, 0.4673], ["C", 0.3333, 0.0, 0.4673], ["C", 0.1667, 0.1667, 0.4673], ["C", 0.3333, 0.5, 0.4673], ["C", 0.5, 0.8333, 0.4673], ["C", 0.5, 0.3333, 0.4673], ["C", 0.6667, 0.6667, 0.4673], ["C", 0.8333, 0.0, 0.4673], ["C", 0.6667, 0.1667, 0.4673], ["C", 0.8333, 0.5, 0.4673], ["C", 0.0, 0.8333, 0.4673], ["C", 0.0, 0.3333, 0.4673], ["Si", 0.1667, 0.6667, 0.4268], ["Si", 0.3333, 0.0, 0.4268], ["Si", 0.1667, 0.1667, 0.4268], ["Si", 0.3333, 0.5, 0.4268], ["Si", 0.5, 0.8333, 0.4268], ["Si", 0.5, 0.3333, 0.4268], ["Si", 0.6667, 0.6667, 0.4268], ["Si", 0.8333, 0.0, 0.4268], ["Si", 0.6667, 0.1667, 0.4268], ["Si", 0.8333, 0.5, 0.4268], ["Si", 0.0, 0.8333, 0.4268], ["Si", 0.0, 0.3333, 0.4268], ["C", 1.0, 0.5, 0.4134], ["C", 0.1667, 0.8333, 0.4134], ["C", 0.0, 0.0, 0.4134], ["C", 0.1667, 0.3333, 0.4134], ["C", 0.3333, 0.6667, 0.4134], ["C", 0.3333, 0.1667, 0.4134], ["C", 0.5, 0.5, 0.4134], ["C", 0.6667, 0.8333, 0.4134], ["C", 0.5, 1.0, 0.4134], ["C", 0.6667, 0.3333, 0.4134], ["C", 0.8333, 0.6667, 0.4134], ["C", 0.8333, 0.1667, 0.4134], ["Si", 1.0, 0.5, 0.3726], ["Si", 0.1667, 0.8333, 0.3726], ["Si", 0.0, 0.0, 0.3726], ["Si", 0.1667, 0.3333, 0.3726], ["Si", 0.3333, 0.6667, 0.3726], ["Si", 0.3333, 0.1667, 0.3726], ["Si", 0.5, 0.5, 0.3726], ["Si", 0.6667, 0.8333, 0.3726], ["Si", 0.5, 1.0, 0.3726], ["Si", 0.6667, 0.3333, 0.3726], ["Si", 0.8333, 0.6667, 0.3726], ["Si", 0.8333, 0.1667, 0.3726], ["C", 0.1667, 0.6667, 0.3591], ["C", 0.3333, 0.0, 0.3591], ["C", 0.1667, 0.1667, 0.3591], ["C", 0.3333, 0.5, 0.3591], ["C", 0.5, 0.8333, 0.3591], ["C", 0.5, 0.3333, 0.3591], ["C", 0.6667, 0.6667, 0.3591], ["C", 0.8333, 0.0, 0.3591], ["C", 0.6667, 0.1667, 0.3591], ["C", 0.8333, 0.5, 0.3591], ["C", 0.0, 0.8333, 0.3591], ["C", 0.0, 0.3333, 0.3591], ["H", 0.1667, 0.6667, 0.3361], ["H", 0.3333, 0.0, 0.3361], ["H", 0.1667, 0.1667, 0.3361], ["H", 0.3333, 0.5, 0.3361], ["H", 0.5, 0.8333, 0.3361], ["H", 0.5, 0.3333, 0.3361], ["H", 0.6667, 0.6667, 0.3361], ["H", 0.8333, 0.0, 0.3361], ["H", 0.6667, 0.1667, 0.3361], ["H", 0.8333, 0.5, 0.3361], ["H", 0.0, 0.8333, 0.3361], ["H", 0.0, 0.3333, 0.3361], ["Si", 0.9982, 0.4998, 0.0008], ["Si", 0.1689, 0.8392, 0.9987], ["Si", 0.0021, 0.0029, 0.9998], ["Si", 0.168, 0.3384, 1.0], ["Si", 0.3351, 0.6671, 0.0008], ["Si", 0.3384, 0.1684, 0.0016], ["Si", 0.4959, 0.4968, 0.9992], ["Si", 0.6686, 0.8364, 0.9994], ["Si", 0.4987, 0.9974, 0.0003], ["Si", 0.6669, 0.334, 0.001], ["Si", 0.837, 0.6675, 1.0], ["Si", 0.8359, 0.1669, 0.9996], ["C", 0.1672, 0.6691, 0.0122], ["C", 0.3351, 0.9999, 0.0142], ["C", 0.1688, 0.17, 0.013], ["C", 0.3342, 0.5011, 0.014], ["C", 0.502, 0.8334, 0.014], ["C", 0.5026, 0.3361, 0.0141], ["C", 0.6666, 0.6665, 0.0114], ["C", 0.8348, 0.0007, 0.0133], ["C", 0.6673, 0.1661, 0.0125], ["C", 0.8332, 0.5006, 0.0144], ["C", 0.0011, 0.8355, 0.0131], ["C", 0.0001, 0.334, 0.0138], ["Si", 0.1667, 0.6674, 0.0536], ["Si", 0.3334, 0.9993, 0.0543], ["Si", 0.1666, 0.1672, 0.0539], ["Si", 0.3335, 0.4999, 0.0542], ["Si", 0.5005, 0.8332, 0.0542], ["Si", 0.5006, 0.3342, 0.0543], ["Si", 0.6663, 0.6664, 0.0533], ["Si", 0.8335, 0.9999, 0.0539], ["Si", 0.6667, 0.1664, 0.0538], ["Si", 0.8332, 0.5001, 0.0544], ["Si", 0.0003, 0.8338, 0.0538], ["Si", 0.9999, 0.3332, 0.0542], ["C", 0.1667, 0.5, 0.0675], ["C", 0.3333, 0.8333, 0.0675], ["C", 0.1667, 1.0, 0.0675], ["C", 0.3333, 0.3333, 0.0675], ["C", 0.5, 0.6667, 0.0675], ["C", 0.5, 0.1667, 0.0675], ["C", 0.6667, 0.5, 0.0675], ["C", 0.8333, 0.8333, 0.0675], ["C", 0.6667, 1.0, 0.0675], ["C", 0.8333, 0.3333, 0.0675], ["C", 0.0, 0.6667, 0.0675], ["C", 0.0, 0.1667, 0.0675], ["Si", 0.1667, 0.5, 0.1083], ["Si", 0.3333, 0.8333, 0.1083], ["Si", 0.1667, 1.0, 0.1083], ["Si", 0.3333, 0.3333, 0.1083], ["Si", 0.5, 0.6667, 0.1083], ["Si", 0.5, 0.1667, 0.1083], ["Si", 0.6667, 0.5, 0.1083], ["Si", 0.8333, 0.8333, 0.1083], ["Si", 0.6667, 1.0, 0.1083], ["Si", 0.8333, 0.3333, 0.1083], ["Si", 0.0, 0.6667, 0.1083], ["Si", 0.0, 0.1667, 0.1083], ["C", 0.1667, 0.6667, 0.1218], ["C", 0.3333, 0.0, 0.1218], ["C", 0.1667, 0.1667, 0.1218], ["C", 0.3333, 0.5, 0.1218], ["C", 0.5, 0.8333, 0.1218], ["C", 0.5, 0.3333, 0.1218], ["C", 0.6667, 0.6667, 0.1218], ["C", 0.8333, 0.0, 0.1218], ["C", 0.6667, 0.1667, 0.1218], ["C", 0.8333, 0.5, 0.1218], ["C", 0.0, 0.8333, 0.1218], ["C", 0.0, 0.3333, 0.1218], ["Si", 0.1667, 0.6667, 0.1624], ["Si", 0.3333, 0.0, 0.1624], ["Si", 0.1667, 0.1667, 0.1624], ["Si", 0.3333, 0.5, 0.1624], ["Si", 0.5, 0.8333, 0.1624], ["Si", 0.5, 0.3333, 0.1624], ["Si", 0.6667, 0.6667, 0.1624], ["Si", 0.8333, 0.0, 0.1624], ["Si", 0.6667, 0.1667, 0.1624], ["Si", 0.8333, 0.5, 0.1624], ["Si", 0.0, 0.8333, 0.1624], ["Si", 0.0, 0.3333, 0.1624], ["C", 1.0, 0.5, 0.1758], ["C", 0.1667, 0.8333, 0.1758], ["C", 0.0, 0.0, 0.1758], ["C", 0.1667, 0.3333, 0.1758], ["C", 0.3333, 0.6667, 0.1758], ["C", 0.3333, 0.1667, 0.1758], ["C", 0.5, 0.5, 0.1758], ["C", 0.6667, 0.8333, 0.1758], ["C", 0.5, 1.0, 0.1758], ["C", 0.6667, 0.3333, 0.1758], ["C", 0.8333, 0.6667, 0.1758], ["C", 0.8333, 0.1667, 0.1758], ["Si", 1.0, 0.5, 0.2165], ["Si", 0.1667, 0.8333, 0.2165], ["Si", 0.0, 0.0, 0.2165], ["Si", 0.1667, 0.3333, 0.2165], ["Si", 0.3333, 0.6667, 0.2165], ["Si", 0.3333, 0.1667, 0.2165], ["Si", 0.5, 0.5, 0.2165], ["Si", 0.6667, 0.8333, 0.2165], ["Si", 0.5, 1.0, 0.2165], ["Si", 0.6667, 0.3333, 0.2165], ["Si", 0.8333, 0.6667, 0.2165], ["Si", 0.8333, 0.1667, 0.2165], ["C", 0.1667, 0.6667, 0.2301], ["C", 0.3333, 0.0, 0.2301], ["C", 0.1667, 0.1667, 0.2301], ["C", 0.3333, 0.5, 0.2301], ["C", 0.5, 0.8333, 0.2301], ["C", 0.5, 0.3333, 0.2301], ["C", 0.6667, 0.6667, 0.2301], ["C", 0.8333, 0.0, 0.2301], ["C", 0.6667, 0.1667, 0.2301], ["C", 0.8333, 0.5, 0.2301], ["C", 0.0, 0.8333, 0.2301], ["C", 0.0, 0.3333, 0.2301], ["H", 0.1667, 0.6667, 0.2531], ["H", 0.3333, 0.0, 0.2531], ["H", 0.1667, 0.1667, 0.2531], ["H", 0.3333, 0.5, 0.2531], ["H", 0.5, 0.8333, 0.2531], ["H", 0.5, 0.3333, 0.2531], ["H", 0.6667, 0.6667, 0.2531], ["H", 0.8333, 0.0, 0.2531], ["H", 0.6667, 0.1667, 0.2531], ["H", 0.8333, 0.5, 0.2531], ["H", 0.0, 0.8333, 0.2531], ["H", 0.0, 0.3333, 0.2531], ["O", 0.4731, 0.6403, 0.7325], ["O", 0.3505, 0.6716, 0.9655], ["O", 0.9755, 0.3152, 0.6753], ["Zr", 0.9972, 0.982, 0.7118], ["O", 0.6158, 0.8159, 0.7896], ["O", 0.8207, 0.6593, 0.6234], ["O", 0.507, 0.9877, 0.844], ["O", 0.1735, 0.8643, 0.964], ["O", 0.0088, 0.8612, 0.6781], ["O", 0.4352, 0.4567, 0.8933], ["O", 0.1268, 0.3132, 0.82], ["Zr", 0.2903, 0.4632, 0.7236], ["O", 0.3137, 0.9988, 0.6758], ["O", 0.6632, 0.9863, 0.7271], ["Zr", 0.2991, 0.1746, 0.762], ["O", 0.1927, 0.4905, 0.9151], ["Nb", 0.1586, 0.4433, 0.784], ["Nb", 0.6284, 0.6223, 0.8896], ["O", 0.2972, 0.1295, 0.6255], ["O", 0.1593, 0.1376, 0.6775], ["O", 0.6286, 0.6576, 0.6768], ["O", 0.292, 0.6169, 0.799], ["Nb", 0.9186, 0.3205, 0.8342], ["O", 0.1555, 0.0151, 0.7386], ["Zr", 0.6835, 0.5339, 0.6539], ["Zr", 0.6452, 0.9897, 0.6503], ["O", 0.809, 0.847, 0.7328], ["O", 0.6941, 0.5205, 0.9152], ["O", 0.7644, 0.7992, 0.9039], ["Zr", 0.9938, 0.3282, 0.9369], ["O", 0.978, 0.4862, 0.9657], ["O", 0.2133, 0.1115, 0.8042], ["Zr", 0.7623, 0.9733, 0.7673], ["O", 0.3527, 0.7986, 0.9084], ["O", 0.3495, 0.1669, 0.9673], ["Zr", 0.8239, 0.1792, 0.7089], ["O", 0.7606, 0.3393, 0.8394], ["O", 0.9678, 0.4001, 0.7965], ["Zr", 0.5143, 0.8749, 0.8757], ["O", 0.435, 0.1055, 0.7836], ["Nb", 0.4843, 0.8252, 0.94], ["O", 0.771, 0.3016, 0.7328], ["Zr", 0.3787, 0.0558, 0.8257], ["O", 0.0489, 0.4533, 0.8625], ["O", 0.021, 0.9422, 0.9121], ["O", 0.0704, 0.7076, 0.8891], ["Nb", 0.0477, 0.1087, 0.8224], ["O", 0.7094, 0.5797, 0.8575], ["O", 0.1541, 0.8267, 0.6239], ["O", 0.5067, 0.5145, 0.6255], ["O", 0.1671, 0.3612, 0.9648], ["O", 0.8381, 0.1653, 0.625], ["Nb", 0.8049, 0.4903, 0.9414], ["O", 0.8475, 0.6572, 0.9647], ["O", 0.8722, 0.1308, 0.8379], ["Zr", 0.4866, 0.6787, 0.8186], ["O", 0.6495, 0.8333, 0.6244], ["O", 0.8351, 0.4944, 0.6732], ["O", 0.0415, 0.0111, 0.8557], ["O", 0.9861, 0.4786, 0.6235], ["Zr", 0.2011, 0.0368, 0.9399], ["Nb", 0.1772, 0.6104, 0.8852], ["Zr", 0.6255, 0.7887, 0.7093], ["O", 0.7115, 0.1241, 0.7803], ["O", 0.0068, 0.0084, 0.6254], ["O", 0.0065, 0.009, 0.9641], ["O", 0.5106, 0.5169, 0.8129], ["O", 0.318, 0.2925, 0.722], ["O", 0.4796, 0.1941, 0.7344], ["O", 0.8915, 0.4191, 0.9157], ["Nb", 0.3479, 0.4439, 0.9309], ["O", 0.669, 0.3875, 0.7854], ["Nb", 0.8492, 0.3613, 0.6518], ["O", 0.2956, 0.496, 0.6814], ["Nb", 0.6369, 0.2331, 0.7632], ["O", 0.8385, 0.0201, 0.6783], ["O", 0.4708, 0.4769, 0.9639], ["Zr", 0.0313, 0.18, 0.6519], ["O", 0.3282, 0.6624, 0.623], ["O", 0.4921, 0.9737, 0.9651], ["O", 0.5008, 0.6683, 0.9208], ["O", 0.2621, 0.3519, 0.7694], ["Nb", 0.1142, 0.9047, 0.8796], ["Zr", 0.3926, 0.1969, 0.6949], ["O", 0.9431, 0.1608, 0.9121], ["O", 0.5116, 0.0036, 0.6234], ["Zr", 0.4332, 0.6258, 0.6529], ["O", 0.6903, 0.3486, 0.6253], ["O", 0.1584, 0.3251, 0.6237], ["O", 0.2546, 0.2508, 0.9249], ["O", 0.587, 0.7508, 0.8583], ["O", 0.3232, 0.6856, 0.8582], ["O", 0.6378, 0.9573, 0.9128], ["O", 0.9341, 0.013, 0.7908], ["O", 0.5253, 0.3525, 0.6725], ["O", 0.8501, 0.1667, 0.9644], ["O", 0.2021, 0.8992, 0.8441], ["Zr", 0.8479, 0.9723, 0.9305], ["Zr", 0.6237, 0.4226, 0.8282], ["O", 0.4599, 0.2464, 0.8426], ["O", 0.2801, 0.0111, 0.9], ["O", 0.6958, 0.1784, 0.6727], ["O", 0.5115, 0.8214, 0.6758], ["O", 0.6729, 0.3425, 0.9652], ["Nb", 0.162, 0.9597, 0.6515], ["O", 0.9647, 0.1431, 0.7307], ["O", 0.6713, 0.8521, 0.9637], ["O", 0.1386, 0.4839, 0.7453]]}, "definitions": "The barrier for holes is the channel's valence edge less the insulator's, and that for electrons is the insulator's conduction edge less the channel's. By our own rule, the glass's valence edge passes over one filled level for every 20 anions, which in oxides usually puts it 0.2 to 0.7 eV under the highest, and with nitrogen can put it further. Its conduction edge passes over up to as many empty levels that are spread over fewer than ten atoms.", "run_times": ["r²SCAN and HSE06 on the channel's crystal (8 atoms): 8 s on 16 vCPUs (Intel Xeon).", "melt, quench and vibrations of the glass with PET-MAD, 6 runs (96 atoms): 1,374 to 2,342 s each on 4 vCPUs (AMD EPYC).", "r²SCAN relaxation of the glass in the DFT code, 6 runs (96 atoms): 196 to 757 s each on 16 vCPUs (Intel Xeon).", "levels of the glass in the DFT code, once with HSE06 and twice with dielectric-dependent PBE0, 6 runs (96 atoms): 239 to 352 s each on 16 vCPUs (AMD EPYC, Intel Xeon).", "melt and quench of the insulator on the channel with PET-MAD, 10 runs (276 atoms): 1,049 to 2,522 s each on 16 vCPUs (AMD EPYC, Intel Xeon).", "r²SCAN relaxation of the stack in the DFT code, 10 runs (372 atoms): 208 to 604 s each on 16 vCPUs (Intel Xeon)."]}